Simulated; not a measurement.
{"formula": "Nb3W4Cr", "space_group": "P4/mmm", "property": "orbital make-up of the electronic states", "method": {"name": "r²SCAN, with Löwdin's projections of the states", "program": "our DFT code", "known_error": "In our tests on 61 crystals, our DFT code and VASP agreed within 0.05 eV on a centre and 1 point on a share nine times in ten, but another choice of orbitals often changes a share by 10 to 60% of itself, and typically moves a centre by 0.1 eV, or by 0.3 for an early metal's d and 0.7 for a metal's p."}, "notes": ["Our DFT code projects the states on free atoms' orbitals, made orthogonal by Löwdin's method, and our own script averages over energy, so counts and shares are approximate.", "A shell's centre is the mean energy of the middle 80% of its filled states, over all its element's atoms, and its marks are the means around their 10% and 90% points. Its count includes its share of the bonds, so a formally empty shell has one too.", "Energies are from the Fermi level, and states are counted down to −17 eV. A shell may have gaps between its marks, so its centre is a mean and needn't be a level. Weight in a distant band can pull a mark far out, and the centre too.", "Densities of states are of both spins, and are converged to about 5%, except beside narrow peaks and in dips. Those at the Fermi level are averaged over about 0.1 eV, so beside a steep edge they take in its tail.", "The rest of the states lies in shells that aren't named, such as most elements' outer s, or in no orbital, as between the atoms. Most metals' empty p shells aren't projected on, so their neighbours' counts and shares take in part of that weight.", "These states are calculated without spin–orbit coupling, which would split W 5d.", "The remaining notes are on the crystal's structure and ground state.", "r²SCAN puts the magnetic metals Cr, Fe and Co too low in energy beside many of their compounds, so one that has been made can seem unstable, most of all where that element is among its competing phases."], "values": {"filled_shells": {"Nb 4d": {"electrons_per_atom": 4.3, "centre_eV": -2.29, "lower_mark_eV": -4.4, "upper_mark_eV": -0.6}, "W 5d": {"electrons_per_atom": 4.9, "centre_eV": -2.27, "lower_mark_eV": -4.2, "upper_mark_eV": -0.7}, "Cr 3d": {"electrons_per_atom": 5.1, "centre_eV": -1.95, "lower_mark_eV": -3.9, "upper_mark_eV": -0.7}}, "states_at_the_fermi_level_per_eV_per_atom": 0.47, "mean_states_per_eV_per_atom_in_ranges_from_the_fermi_level": {"−1.5 to 0 eV": 1.17, "−0.3 to 0 eV": 0.54, "0 to 0.3 eV": 0.43, "0 to 1.5 eV": 0.64}, "shares_at_the_fermi_level_percent": {"W 5d": 41, "Nb 4d": 28, "Cr 3d": 11, "the rest": 20}, "states_at_the_fermi_level_per_eV_per_atom_of_its_element": {"Nb 4d": 0.35, "W 5d": 0.39, "Cr 3d": 0.4}}, "structure": {"cell": {"a": 3.174, "c": 12.749}, "sites": [["Nb", "1a", 0, 0, 0], ["Nb", "2g", 0, 0, 0.2558], ["W", "2h", 0.5, 0.5, 0.1291], ["W", "2h", 0.5, 0.5, 0.3858], ["Cr", "1b", 0, 0, 0.5]], "relaxed_in": "r²SCAN", "starting_structure": "a calculated one from the Alexandria database"}, "ground_state": {"method": "r²SCAN", "program": "our DFT code", "energy_above_hull_meV_per_atom": 104, "magnetic_order": "none"}, "notes_on_the_results": {"notes": ["Within 1.5 eV of the Fermi level the density of states, per eV and atom and averaged over about 0.1 eV, is highest (1.73) at −0.95 eV. It stays above half of that from −2.68 to −0.38 eV, which reaches beyond those 1.5 eV. Within 1.5 eV of the Fermi level it is lowest (0.36) at +0.30 eV."]}, "run_times": {"this_property": ["Our DFT code, r²SCAN single point with density of states (8 atoms, 363 k-points, 2,646-point k-mesh for the density of states): 13 s on 16 vCPUs (AMD EPYC)."]}}